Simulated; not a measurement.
{"property": "cleavage", "host": "Al", "host_structure": "fcc", "plane": "(1 1 0)", "series": ["The cleavage of fcc Al", "The cleavage of fcc crystals on (1 1 0)"], "definition": "The work of separation is the energy to part the crystal at a cut, per unit area, and so is the sum of the two new faces' energies. The rigid one moves the two sides apart with no atom relaxed, and the traction is its slope with the opening. The cut is the one with the lowest relaxed work that was found in the plane's own cell, and the lowest work also counts any wider cell that was searched. Griffith's toughness is the stress intensity at which a sharp mode-I crack on this plane releases the lowest work, by anisotropic elasticity in plane strain. It is given as a range over the directions of the crack's front. It leaves out lattice trapping and plastic flow, so a ductile metal's real toughness is far higher. The z axis is the plane's normal, so a slab's upper face is (1 1 0).", "method": "r²SCAN in VASP 6.6.1 (a patched build), on 11 atoms that are 15.5 Å thick, in a cell of 2.82 × 3.99 Å, with about 12.5 Å of vacuum once they're apart. The learned potential PET-MAD ranked 1 cut of the plane's own cell, and searched the lowest for other forms, in 32 relaxations from shakes and bursts of heat. It searched 3 doubled cells and the 2×2 one likewise, for reconstructions and stepped cuts, in 365 more. r²SCAN then relaxed the starts that are listed, and every value and structure here is DFT's. No atom was added or removed, and a reconstruction of a longer period would be missed. Proposed forms in which a layer peels off, or a whole dense plane of a clean face slides onto other sites, were left out, since in a metastable crystal they begin another phase. The slab's middle, with 3 of its atoms, was held as in the crystal. The rest was relaxed on 180 k-points, and the energy is on 500 k-points, with Methfessel–Paxton smearing of 0.4 eV and, where its faces differ, a dipole correction. A relaxation had that only if the slab has a gap and its two vacuum levels differ by over 1 eV. The closed cell has the same points in the plane, and its cut was opened by lengthening its third vector, with fewer points along that as it opens, which can move the curve's tail by up to 3% of the work. All values are from plane waves to 600 eV and the PAW dataset Al. Stresses were corrected for the basis's Pulay stress. The clean cells were run without spin. PBEsol, RPBE and r²SCAN+rVV10 repeated the key energies, and the traction at r²SCAN's peak, as single points on its structures, strained to their own lattices, but for r²SCAN+rVV10, which is on r²SCAN's. The other functionals had the starting moments of r²SCAN's magnetic states, and tried no others. Bader's charges are from critic2. Neighbours are listed out to 3.44 Å, or to 1.22 times the nearest one's distance if that is more, and gaps are those on the k-mesh. There is no spin–orbit coupling, zero-point motion or temperature.", "known_errors": "The main method missed its check against published measurements, most of them taken from abstracts or at second hand: Griffith's toughness was off by 64% (1.3 MPa√m) at the median of 12 measured planes of metallic crystals, and too low in 9, as plastic flow adds to the real one, and the order was right in 60% of the pairs whose measurements differ by over 30%. The plane of lowest toughness was one that is seen to cleave most readily in 36 of 47 crystals. In a sample of planes, a finer k-mesh or a thicker slab moved the work by under 1%, but by 3% where a face reconstructs deeply. Single points in a second code, our DFT code, on the same structures gave most works within 2%, and all within about 4%. With dispersion a slab still attracts its images: twice the vacuum raised such functionals' works by up to 0.013 J/m², which is 3% of a layered crystal's. A harder search of the wider cells was then added wherever a wider form competes, except in metallic elements, but such a plane may have a still lower one. The traction is that of the cut of the lowest rigid work, and on the learned potential another cut's peak is over 10% lower in 4% of planes.", "rigid_work_of_separation_J_per_m2": {"r2SCAN": 2.33, "PBEsol": 2.38, "RPBE": 1.893, "r2SCAN+rVV10": 2.64}, "relaxed_work_of_separation_J_per_m2": {"r2SCAN": 2.29, "PBEsol": 2.35, "RPBE": 1.855, "r2SCAN+rVV10": 2.61}, "agreement_on_the_lowest_work": "The methods span 0.755 J/m², or 33% of their mean size.", "peak_traction_GPa": {"r2SCAN": 14.0, "PBEsol": 12.5, "RPBE": 11.1, "r2SCAN+rVV10": 14.4}, "agreement_on_the_traction": "The methods span 3.3 GPa, or 25% of their mean size.", "opening_at_the_peak_r2SCAN_ang": 0.6, "Griffith_toughness_r2SCAN_MPa_sqrt_m": [0.53, 0.54], "stiffness_along_the_normal_r2SCAN_GPa": 154, "cut": {"bonds_broken_in_the_cell": "6 Al–Al of 2.82 Å", "outermost_atoms": "1 Al on both faces", "gap_between_its_atomic_planes_ang": 1.41, "bonds_broken_per_nm2": 53.3, "rigid_work_per_broken_bond_r2SCAN_eV": 0.27}, "perfect_crystal_r2SCAN": {"space_group": "Fm-3m (225)", "conventional_cell_to_which_the_indices_refer": {"a_ang": 3.988}, "atoms": [{"element": "Al", "neighbours_ang": "12 Al at 2.820", "bader_charge_e": 0.0}]}, "rigid_opening_r2SCAN": {"columns": ["opening_ang", "energy_J_per_m2", "traction_GPa"], "rows": ["0 | 0.0 | -0.07", "0.15 | 0.06 | 7.41", "0.3 | 0.205 | 11.6", "0.45 | 0.396 | 13.6", "0.6 | 0.606 | 14.0", "0.8 | 0.879 | 13.0", "1.05 | 1.179 | 10.7", "1.4 | 1.502 | 8.04", "1.9 | 1.831 | 5.18", "2.6 | 2.099 | 2.66", "3.6 | 2.265 | 0.9", "apart | 2.333 | –"]}, "starts_on_the_coarser_mesh_r2SCAN": [{"start": "the rigid cut", "work_J_per_m2": 2.29, "ended": "as the one given"}, {"start": "a shake of the best", "work_J_per_m2": 2.29}], "relaxed_slab_r2SCAN": {"work_function_eV": 4.02, "outermost_atoms_of_either_face": [{"element": "Al", "depth_ang": 0.0, "moved_outwards_ang": -0.1, "moved_sideways_ang": 0.0, "neighbours_ang": "1 Al at 2.750, 4 Al at 2.765, 2 Al at 2.820", "bader_charge_e": -0.07}, {"element": "Al", "depth_ang": 1.3, "moved_outwards_ang": 0.01, "moved_sideways_ang": 0.0, "neighbours_ang": "4 Al at 2.765, 3 Al at 2.821, 4 Al at 2.842", "bader_charge_e": 0.12}], "structure": {"cell_ang": [[2.82, 0.0, 0.0], [0.0, 3.988, 0.0], [0.0, 0.0, 26.6]], "atoms_ang": ["Al 1.410 1.994 6.355", "Al 2.820 3.988 7.651", "Al 4.230 5.982 9.105", "Al 5.640 7.976 10.473", "Al 7.050 9.970 11.890", "Al 8.460 11.964 13.300", "Al 9.870 13.958 14.710", "Al 11.280 15.953 16.128", "Al 12.690 17.947 17.495", "Al 14.100 19.941 18.950", "Al 15.510 21.935 20.246"]}}, "run_times": ["r²SCAN relaxation of the crystal, in VASP (1 atoms): 97 s on 16 vCPUs (AMD EPYC).", "a search of cuts and their faces on the learned potential PET-MAD (11 atoms): 77 s on 16 vCPUs (Intel Xeon).", "r²SCAN relaxation of a slab, in VASP (11 atoms): 187 s on 16 vCPUs (AMD EPYC).", "r²SCAN relaxation of a slab, from a shake, in VASP (11 atoms): 385 s on 16 vCPUs (AMD EPYC).", "r²SCAN single point of the closed cell, in VASP (11 atoms): 351 s on 16 vCPUs (AMD EPYC).", "r²SCAN single point of a slab, in VASP, 2 runs (11 atoms): 273 to 362 s each on 16 vCPUs (AMD EPYC).", "r²SCAN single point of a partly opened cut, in VASP, 10 runs (11 atoms): 336 to 495 s each on 16 vCPUs (AMD EPYC, Intel Xeon).", "PBEsol relaxation of the crystal, in VASP (1 atoms): 20 s on 16 vCPUs (AMD EPYC).", "PBEsol single point of the closed cell, in VASP (11 atoms): 132 s on 16 vCPUs (AMD EPYC).", "PBEsol single point of a slab, in VASP, 2 runs (11 atoms): 113 to 130 s each on 16 vCPUs (AMD EPYC).", "PBEsol single point of a partly opened cut, in VASP (11 atoms): 266 s on 16 vCPUs (AMD EPYC).", "RPBE relaxation of the crystal, in VASP (1 atoms): 23 s on 16 vCPUs (AMD EPYC).", "RPBE single point of the closed cell, in VASP (11 atoms): 137 s on 16 vCPUs (AMD EPYC).", "RPBE single point of a slab, in VASP, 2 runs (11 atoms): 133 to 138 s each on 16 vCPUs (AMD EPYC).", "RPBE single point of a partly opened cut, in VASP (11 atoms): 231 s on 16 vCPUs (AMD EPYC).", "r²SCAN+rVV10 single point of the closed cell, in VASP (11 atoms): 421 s on 16 vCPUs (AMD EPYC).", "r²SCAN+rVV10 single point of a slab, in VASP, 2 runs (11 atoms): 270 to 442 s each on 16 vCPUs (AMD EPYC, Intel Xeon).", "r²SCAN+rVV10 single point of a partly opened cut, in VASP (11 atoms): 491 s on 16 vCPUs (AMD EPYC).", "a search of faces in a wider cell on the learned potential PET-MAD, 4 runs (22 to 44 atoms): 130 to 772 s each on 16 vCPUs (AMD EPYC, Intel Xeon).", "r²SCAN phonons and stiffness of the unstrained crystal, in VASP (32 atoms): 5,259 s on 32 vCPUs (AMD EPYC)."]}